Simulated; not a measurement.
{"material": "amorphous SiO₂/largely crystalline HfO₂ with an oxide layer of 75% Dy and 25% Y", "family": "dipole layers between amorphous silica and largely crystalline hafnia", "design": {"dopant": "Y", "codopant": "Dy", "share": 75}, "added_cations_1e14_per_cm2": {"Dy": 5.44, "Y": 1.81}, "method": "Learned potentials made this structure. NEP89 quenched the two films, and PET-MAD relaxed them, and then, with every mass set to 25 u, melted the middle of the stack at 5000 K, held it at 3200 K for 4.5 ps, cooled it to 1400 K in 9 ps and then to 100 K, and relaxed it. r²SCAN in our DFT code at 500 eV (PAW, Γ point, dipole correction) then relaxed it for up to 12 steps, towards 0.12 eV/Å. Atoms tagged 0 stayed where the potentials put them, and those tagged 2 moved as one body. The undoped stacks' and crystalline oxides' values were calculated beforehand in our DFT code, with the same PAW files. A threshold shift is the vacuum step of a blank, which is the same stack with a layer of HfO₂, less this stack's. The learned potential is poor for open 4f shells, so it melted Y in place of Dy, and only the DFT relaxation tells the two apart. There Dy is trivalent, with its 4f electrons held in the core, so their levels are left out of the gap.", "check_against_measurements": "This method missed its check: for six elements, differences between mean shifts were 0.32 V off, where 0.25 was allowed and predicting no change gives 0.44. That supports a large change's direction, and not its size. The other quantities are unchecked. Measured with Dy alone, in other stacks: about −0.25 V from a 1 nm cap, of which an unknown share reached the interface (Van Elshocht et al., Journal of Vacuum Science and Technology B 27, 209, 2009). Measured with Y alone, in other stacks: −0.14 V for 0.1 nm of its oxide, and −0.22 V for 0.7 nm (Zheng et al., IEEE Transactions on Electron Devices, 2022).", "limits": "There is no silicon channel, gate metal or fixed charge, and the layer was put at the interface by hand. The potentials have no explicit long-range electrostatics. PET-MAD's energies favour large dipoles more than r²SCAN's do, so it probably exaggerates differences between layers. The slab's free faces can set its gap. The melt's height is fixed by an assumed volume for each oxide, which the added thickness mostly repeats.", "note": "This is one small glass. Its step scatters from glass to glass by 0.6 to 1.2 V, depending on the layer, so only the mean of many is a prediction. A state's shares are as our DFT code divides it among the atoms, and another division would give other shares.", "caution": "Some of these results are doubtful; see the notes after them.", "zero_of_the_shifts": "The blank only adds HfO₂ to HfO₂, which should shift nothing, yet its vacuum step lies 0.26 ± 0.05 V from that of the stack with no layer, for an unknown cause. So the zero of these shifts is unsure by about that much, and those from the blank were mostly more negative than the measured ones.", "threshold_shift_of_all_cells_V": {"mean": -0.321, "standard_error": 0.068, "cells": 128, "mean_from_the_stack_with_no_layer": -0.056}, "r2SCAN": {"vacuum_step_hafnia_less_silica_eV": -0.539, "slab_gap_eV": 4.315, "highest_filled_state_shares": {"Si": 0.02, "O": 0.95, "Hf": 0.02, "Dy": 0.01, "Y": 0.0}, "lowest_empty_state_shares": {"Si": 0.0, "O": 0.39, "Hf": 0.61, "Dy": 0.0, "Y": 0.0}, "threshold_shift_V": -0.082, "largest_force_left_eV_per_angstrom": 0.102, "dopants": {"Dy": {"effective_coordination_number": 5.55, "oxygen_bond_angstrom": 2.308, "share_of_its_oxygens_on_Si": 0.4, "share_of_its_oxygens_on_Hf": 0.64}, "Y": {"effective_coordination_number": 6.26, "oxygen_bond_angstrom": 2.298, "share_of_its_oxygens_on_Si": 0.14, "share_of_its_oxygens_on_Hf": 0.93}}, "Si_O_Si_bridges": 43, "oxygens_on_one_Si": 10, "O_O_bonds": 0}, "structure_from_the_learned_potentials": {"cell_angstrom": [10.5, 10.5, 29.0], "elements": "Si O O Si Si O O O O Si O O O Si O Si O Si O O O O Si O Si Si Si Si O O Si O O O Si Si Si Si O O O O Si O O O Si O O O O O O O O Si O O O O O O O O O Si O Si O Si O Si O O O Hf O O Hf O Hf Hf Hf O O Hf Hf O Hf O O O Hf O Hf O O O O O Hf Hf O O Hf O Hf O O O O O O Hf Hf O O Hf O O O O O Hf O Hf O O O Hf O Hf O O O Hf Hf O O Hf O O O O Dy O O O O O Y O O O O Dy Dy O Y O O Dy Dy Dy", "tags": "01111010111010101101110001110011001101001000010100111111110111100010000121221121212121122221121111212221221111211112212212112222221221121211212111111111111111111111", "positions_angstrom": [[6.169, 8.598, 8.464], [0.447, 0.54, 11.84], [9.985, 3.097, 9.915], [9.364, 0.475, 11.552], [8.097, 3.134, 12.771], [3.147, 6.063, 6.705], [8.655, 9.64, 12.25], [7.966, 6.501, 5.961], [5.497, 7.892, 9.75], [7.224, 9.257, 13.106], [3.958, 2.51, 15.199], [3.481, 0.656, 8.124], [6.841, 3.521, 11.809], [1.668, 5.991, 7.395], [7.833, 2.98, 14.328], [1.436, 3.488, 6.096], [2.72, 9.63, 11.908], [1.969, 0.488, 12.413], [7.749, 8.847, 8.655], [0.844, 8.561, 13.392], [4.94, 1.349, 10.129], [1.952, 7.197, 11.496], [9.06, 3.06, 6.441], [9.16, 4.525, 7.086], [2.323, 1.757, 8.312], [10.373, 4.106, 11.155], [5.563, 4.456, 12.084], [0.998, 6.915, 10.218], [2.502, 4.258, 5.083], [5.231, 5.897, 5.305], [8.788, 7.803, 9.427], [8.657, 1.709, 12.258], [0.892, 1.212, 8.834], [1.892, 6.64, 8.875], [6.29, 7.42, 11.078], [1.34, 4.235, 13.721], [6.396, 6.218, 6.449], [4.261, 4.068, 14.815], [6.425, 4.864, 7.386], [9.197, 1.808, 7.475], [6.664, 10.462, 14.0], [5.918, 7.503, 7.304], [6.14, 3.351, 6.809], [2.119, 2.193, 6.76], [5.834, 2.175, 7.878], [2.863, 2.816, 9.415], [3.899, 4.96, 5.732], [3.412, 7.982, 13.884], [10.445, 3.09, 5.501], [4.702, 3.563, 6.06], [3.811, 6.027, 18.22], [2.929, 1.676, 11.848], [0.093, 5.605, 10.559], [1.155, 3.815, 12.117], [5.768, 6.013, 11.642], [3.795, 2.396, 10.692], [4.358, 3.799, 11.241], [9.117, 0.62, 9.93], [7.493, 2.953, 5.926], [4.83, 4.959, 16.08], [7.911, 7.225, 10.706], [10.293, 8.092, 10.096], [2.016, 0.467, 14.031], [9.209, 6.753, 8.293], [0.376, 6.528, 6.474], [5.028, 0.92, 8.543], [6.139, 8.728, 12.018], [9.854, 1.72, 8.957], [5.696, 10.062, 8.043], [9.309, 6.097, 6.844], [1.32, 4.409, 7.456], [2.326, 8.268, 12.734], [7.33, 10.155, 22.1], [0.386, 6.235, 18.156], [2.077, 2.419, 23.865], [5.581, 3.791, 22.39], [5.609, 8.706, 20.096], [3.725, 8.619, 18.179], [3.832, 6.374, 23.493], [2.114, 8.815, 20.248], [2.08, 3.789, 22.392], [5.572, 9.705, 17.959], [9.08, 9.041, 22.393], [9.112, 0.071, 16.455], [5.583, 5.229, 23.916], [7.452, 2.218, 19.76], [0.281, 7.536, 19.771], [7.329, 7.629, 21.908], [0.332, 6.376, 23.493], [0.327, 7.628, 21.908], [9.08, 7.67, 23.866], [4.197, 0.554, 18.874], [2.245, 10.145, 18.587], [5.582, 10.479, 23.915], [2.031, 4.939, 18.589], [6.972, 6.053, 17.992], [0.346, 9.044, 18.31], [9.053, 3.491, 20.223], [2.077, 7.669, 23.868], [2.651, 0.024, 16.5], [2.079, 9.04, 22.394], [7.332, 6.376, 23.492], [3.825, 7.628, 21.909], [0.894, 1.132, 17.957], [0.33, 1.126, 23.49], [0.33, 10.153, 22.102], [0.414, 2.218, 19.712], [1.718, 7.76, 16.155], [9.047, 8.832, 20.238], [2.076, 3.586, 20.266], [0.326, 2.377, 21.906], [5.66, 0.558, 16.473], [2.034, 6.337, 20.062], [0.408, 6.226, 16.045], [7.247, 7.319, 19.763], [9.08, 10.479, 23.916], [3.824, 2.377, 21.907], [5.462, 4.724, 18.361], [0.332, 4.905, 22.103], [2.081, 10.478, 23.917], [2.046, 1.024, 20.145], [5.578, 2.42, 23.861], [5.546, 6.061, 20.015], [3.836, 7.39, 19.81], [2.083, 5.228, 23.917], [3.831, 1.126, 23.491], [9.078, 2.42, 23.862], [3.831, 4.904, 22.102], [5.578, 7.67, 23.864], [9.081, 3.791, 22.39], [9.165, 4.288, 12.25], [7.331, 1.127, 23.489], [3.83, 10.153, 22.103], [7.178, 3.362, 18.116], [9.256, 1.064, 19.735], [5.58, 9.041, 22.392], [3.706, 2.212, 19.838], [7.326, 2.38, 21.906], [5.553, 3.258, 20.131], [9.01, 10.047, 18.45], [9.082, 5.229, 23.916], [9.01, 6.346, 19.881], [7.331, 4.906, 22.1], [3.598, 3.405, 18.202], [7.606, 7.322, 16.124], [9.003, 5.563, 16.273], [7.061, 0.51, 18.763], [2.907, 4.629, 14.037], [1.958, 4.937, 16.519], [0.827, 3.07, 14.692], [8.976, 4.812, 18.308], [5.369, 4.375, 13.67], [0.505, 5.651, 13.998], [5.535, 8.336, 16.299], [0.449, 3.592, 18.215], [1.906, 2.523, 16.435], [7.5, 1.302, 15.624], [7.642, 7.879, 13.867], [3.75, 7.071, 16.073], [9.726, 7.844, 15.334], [7.548, 8.584, 18.063], [4.16, 0.216, 14.932], [0.71, 9.559, 15.517], [9.671, 7.261, 13.154]]}, "structure_after_r2SCAN": {"cell_angstrom": [10.5, 10.5, 29.0], "elements": "Si O O Si Si O O O O Si O O O Si O Si O Si O O O O Si O Si Si Si Si O O Si O O O Si Si Si Si O O O O Si O O O Si O O O O O O O O Si O O O O O O O O O Si O Si O Si O Si O O O Hf O O Hf O Hf Hf Hf O O Hf Hf O Hf O O O Hf O Hf O O O O O Hf Hf O O Hf O Hf O O O O O O Hf Hf O O Hf O O O O O Hf O Hf O O O Hf O Hf O O O Hf Hf O O Hf O O O O Dy O O O O O Y O O O O Dy Dy O Y O O Dy Dy Dy", "tags": "01111010111010101101110001110011001101001000010100111111110111100010000121221121212121122221121111212221221111211112212212112222221221121211212111111111111111111111", "positions_angstrom": [[6.169, 8.598, 8.464], [0.406, 0.7, 11.792], [9.953, 3.142, 9.818], [9.336, 0.497, 11.5], [8.095, 3.129, 12.678], [3.147, 6.063, 6.705], [8.681, 9.632, 12.18], [7.966, 6.501, 5.961], [5.479, 7.858, 9.707], [7.215, 9.282, 12.986], [3.971, 2.37, 14.849], [3.481, 0.656, 8.124], [6.954, 3.647, 11.618], [1.668, 5.991, 7.395], [7.765, 2.95, 14.215], [1.436, 3.488, 6.096], [2.65, 9.789, 11.848], [1.911, 0.645, 12.396], [7.749, 8.847, 8.655], [0.775, 8.643, 13.246], [4.925, 1.351, 10.125], [1.957, 7.296, 11.404], [9.06, 3.06, 6.441], [9.16, 4.525, 7.086], [2.323, 1.757, 8.312], [10.379, 4.148, 11.039], [5.631, 4.487, 11.937], [0.971, 6.965, 10.176], [2.502, 4.258, 5.083], [5.231, 5.897, 5.305], [8.785, 7.815, 9.412], [8.514, 1.678, 12.133], [0.892, 1.212, 8.834], [1.892, 6.64, 8.875], [6.283, 7.461, 11.046], [1.43, 4.282, 13.41], [6.396, 6.218, 6.449], [4.284, 3.926, 14.555], [6.425, 4.864, 7.386], [9.197, 1.808, 7.475], [6.627, 10.443, 13.892], [5.918, 7.503, 7.304], [6.14, 3.351, 6.809], [2.119, 2.193, 6.76], [5.834, 2.175, 7.878], [2.873, 2.838, 9.37], [3.899, 4.96, 5.732], [3.389, 8.155, 13.736], [10.445, 3.09, 5.501], [4.702, 3.563, 6.06], [3.706, 5.726, 17.889], [2.93, 1.792, 11.847], [-0.008, 5.71, 10.542], [1.286, 3.911, 11.797], [5.746, 6.082, 11.636], [3.802, 2.44, 10.654], [4.43, 3.851, 11.084], [9.114, 0.597, 9.877], [7.493, 2.953, 5.926], [4.825, 4.769, 15.857], [7.915, 7.24, 10.695], [10.285, 8.156, 10.054], [1.924, 0.564, 14.011], [9.209, 6.753, 8.293], [0.376, 6.528, 6.474], [5.028, 0.92, 8.543], [6.116, 8.845, 11.868], [9.854, 1.72, 8.957], [5.696, 10.062, 8.043], [9.309, 6.097, 6.844], [1.32, 4.409, 7.456], [2.261, 8.395, 12.614], [7.212, 9.896, 21.679], [0.267, 5.968, 17.786], [1.958, 2.16, 23.445], [5.462, 3.532, 21.97], [5.505, 8.438, 19.71], [3.638, 8.297, 17.812], [3.714, 6.115, 23.072], [1.993, 8.544, 19.843], [1.962, 3.53, 21.972], [5.46, 9.446, 17.626], [8.961, 8.782, 21.972], [8.944, -0.059, 16.165], [5.465, 4.97, 23.496], [7.363, 1.962, 19.352], [0.172, 7.278, 19.369], [7.211, 7.37, 21.488], [0.214, 6.117, 23.072], [0.209, 7.369, 21.488], [8.962, 7.411, 23.446], [4.107, 0.243, 18.602], [2.176, 9.881, 18.217], [5.464, 10.22, 23.495], [1.912, 4.669, 18.179], [6.891, 5.756, 17.614], [0.223, 8.801, 17.898], [8.935, 3.242, 19.782], [1.959, 7.41, 23.448], [2.707, -0.312, 16.216], [1.961, 8.781, 21.974], [7.214, 6.116, 23.072], [3.707, 7.369, 21.489], [0.839, 0.842, 17.464], [0.212, 0.867, 23.07], [0.212, 9.894, 21.682], [0.318, 1.962, 19.248], [1.616, 7.597, 15.866], [8.937, 8.566, 19.84], [1.956, 3.325, 19.842], [0.208, 2.118, 21.486], [5.498, 0.386, 16.243], [1.91, 6.065, 19.67], [0.331, 6.074, 15.708], [7.137, 7.034, 19.375], [8.962, 10.22, 23.496], [3.706, 2.118, 21.486], [5.355, 4.465, 17.943], [0.214, 4.646, 21.683], [1.963, 10.219, 23.496], [1.92, 0.78, 19.719], [5.459, 2.161, 23.441], [5.45, 5.794, 19.632], [3.726, 7.092, 19.44], [1.965, 4.968, 23.497], [3.712, 0.867, 23.07], [8.959, 2.161, 23.442], [3.712, 4.645, 21.682], [5.46, 7.411, 23.444], [8.962, 3.532, 21.97], [9.269, 4.202, 12.227], [7.213, 0.868, 23.069], [3.711, 9.894, 21.682], [7.128, 2.984, 17.594], [9.168, 0.82, 19.316], [5.462, 8.782, 21.971], [3.6, 1.958, 19.42], [7.208, 2.121, 21.485], [5.461, 3.002, 19.67], [8.87, 9.778, 18.089], [8.963, 4.97, 23.496], [8.902, 6.081, 19.479], [7.213, 4.647, 21.68], [3.459, 3.099, 17.762], [7.502, 7.103, 15.77], [8.927, 5.382, 15.856], [6.96, 0.234, 18.421], [3.002, 4.629, 13.763], [1.907, 4.794, 16.132], [0.845, 3.09, 14.285], [8.883, 4.558, 17.87], [5.453, 4.29, 13.506], [0.601, 5.7, 13.656], [5.422, 8.191, 15.899], [0.34, 3.322, 17.747], [1.927, 2.238, 15.924], [7.332, 1.35, 15.624], [7.578, 7.82, 13.607], [3.624, 6.91, 15.819], [9.627, 7.724, 15.086], [7.424, 8.309, 17.68], [4.194, -0.175, 14.627], [0.582, 9.462, 15.412], [9.643, 7.292, 12.909]]}, "notes_on_the_results": {"known_limit": "Where our DFT code holds a lanthanide's 4f shell in the core, it uses pslibrary's PAW files with an added f projector. That projector was set by agreement with VASP, so a repeat in VASP isn't wholly independent. "}, "run_times": ["melt and quench of 2 cells with the learned potential PET-MAD, 64 runs (164 atoms): 2,912 to 4,964 s each on 4 vCPUs (AMD EPYC, Intel Xeon).", "r²SCAN relaxation in our DFT code, 128 runs (164 atoms): 131 to 1,145 s each on 16 vCPUs (AMD EPYC, Intel Xeon).", "HSE06 single point in our DFT code, 4 runs (164 atoms): 548 to 1,209 s each on 16 vCPUs (AMD EPYC, Intel Xeon)."]}